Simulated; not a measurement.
{"formula": "FePt5Ga2", "space_group": "Cmmm", "property": "plasma frequency and Fermi velocity", "method": {"name": "r²SCAN", "program": "The DFT code and BoltzTraP2 26.3.1", "known_error": "In our tests on 28 metals, its plasma frequencies missed the measured ones by 13% in the median and were mostly too high, most of all in the magnets Fe and FeSn, at 1.7 and 2.6 times the measured."}, "notes": ["BoltzTraP2 interpolated the bands from 4786 irreducible k-points. The sums over the Fermi surface are at 300 K, without spin–orbit coupling, averaged over magnetic domains. The plasma frequency is Drude's, unscreened. All electrons are taken to have one mean free path λ, which isn't calculated. Correlations that make electrons heavier are left out.", "These are the figures of the magnetic order that is given, and can change much with that order.", "The remaining notes are on the crystal's structure and ground state.", "r²SCAN puts the magnetic metals Cr, Fe and Co too low in energy beside many of their compounds, so one that has been made can seem unstable, most of all where that element is among its competing phases.", "r²SCAN can give a metal moments that are too large, or that the real one lacks, and can choose the wrong order."], "values": {"plasma_frequency_eV": 2.48, "rms_fermi_velocity_1e5_m_per_s": 3.65, "resistivity_times_mean_free_path_1e-16_ohm_m2": 31.4, "lowest_plasma_frequency_eV": 2.2, "highest_plasma_frequency_eV": 2.68, "resistivity_times_mean_free_path_along_best_axis_1e-16_ohm_m2": 29.1, "resistivity_times_mean_free_path_along_worst_axis_1e-16_ohm_m2": 37.4}, "structure": {"cell": {"a": 7.575, "b": 7.924, "c": 3.914}, "sites": [["Fe", "2a", 0, 0, 0], ["Pt", "2b", 0.5, 0, 0], ["Pt", "4e", 0.25, 0.25, 0], ["Pt", "4h", 0.2222, 0, 0.5], ["Ga", "4j", 0, 0.2704, 0.5]], "relaxed_in": "r²SCAN", "starting_structure": "a calculated one, made by putting other elements into a structure from the Materials Project or the Crystallography Open Database and relaxing it with the learned potential PET-OMat"}, "ground_state": {"method": "r²SCAN", "program": "dft", "energy_above_hull_meV_per_atom": 17, "magnetic_order": "antiferromagnetic"}, "notes_on_the_results": {"notes": ["The plasma frequency is 2.68 eV along a, 2.54 along c and 2.20 along b, with a root mean square of 2.48. On their own k-mesh, these sums have 0.26 states per eV and atom at the Fermi level.", "The resistivity times λ is 29.1 × 10⁻¹⁶ Ω m² along c, 29.1 along a and 37.4 along b, with a harmonic mean of 31.4."]}, "run_times": {"this_property": ["r²SCAN single point with band energies, 26 runs (16 atoms, 448 k-points, spin-polarised): from 59 s (bands at 86 k-points) to 2.2 min (bands at 368 k-points) on 16 vCPUs, summing to 38 min.", "BoltzTraP2, band interpolation and Boltzmann transport, 4 runs (16 atoms, 14 bands): from 4 s (86 irreducible k-points) to 14 s (1,793 irreducible k-points) on 4 vCPUs (AMD EPYC), summing to 27 s.", "BoltzTraP2, band interpolation and Boltzmann transport (16 atoms, 14 bands, 4,786 irreducible k-points): 58 s on 32 vCPUs (AMD EPYC).", "Together these used 11 vCPU-hours."]}}